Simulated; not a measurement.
{"formula": "HfTi5Ru6", "space_group": "Immm", "property": "plasma frequency and Fermi velocity", "method": {"name": "r²SCAN", "program": "The DFT code and BoltzTraP2 26.3.1", "known_error": "In our tests on 28 metals, its plasma frequencies missed the measured ones by 13% in the median and were mostly too high, most of all in the magnets Fe and FeSn, at 1.7 and 2.6 times the measured."}, "notes": ["The sums over the Fermi surface are at 300 K, without spin–orbit coupling. The plasma frequency is Drude's, unscreened. All electrons are taken to have one mean free path λ, which isn't calculated. Correlations that make electrons heavier are left out."], "caution": "Some of these results are doubtful; see the notes after them.", "structure": {"cell": {"a": 4.376, "b": 6.199, "c": 13.13}, "sites": [["Hf", "2a", 0, 0, 0], ["Ti", "2d", 0.5, 0, 0.5], ["Ti", "4i", 0, 0, 0.3334], ["Ti", "4j", 0.5, 0, 0.1692], ["Ru", "4h", 0, 0.2436, 0.5], ["Ru", "8l", 0, 0.253, 0.1689]], "relaxed_in": "r²SCAN", "starting_structure": "a calculated one from the Alexandria database"}, "values": {"plasma_frequency_eV": 3.71, "rms_fermi_velocity_1e5_m_per_s": 6.23, "resistivity_times_mean_free_path_1e-16_ohm_m2": 24.2, "lowest_plasma_frequency_eV": 3.56, "highest_plasma_frequency_eV": 3.82, "resistivity_times_mean_free_path_along_best_axis_1e-16_ohm_m2": 23.2, "resistivity_times_mean_free_path_along_worst_axis_1e-16_ohm_m2": 26.1}, "ground_state": {"method": "r²SCAN", "program": "dft", "energy_above_hull_meV_per_atom": 20, "magnetic_order": "none"}, "notes_on_the_results": {"notes": ["The plasma frequency is 3.82 eV along a, 3.75 along b and 3.56 along c, with a root mean square of 3.71. On their own k-mesh, these sums have 0.20 states per eV and atom at the Fermi level.", "The resistivity times λ is 23.2 × 10⁻¹⁶ Ω m² along a, 23.4 along b and 26.1 along c, with a harmonic mean of 24.2.", "These figures aren't quite converged: between the two densest k-meshes that were used, the lowest, the middle and the highest plasma frequency differ by 0.12, 0.15 and 0.15 eV, and their root mean square by 4%.", "A check of the slopes at some points suggests that the interpolation makes the plasma frequency about 4% too low."]}, "run_times": {"this_property": ["r²SCAN single point with band energies, 28 runs (12 atoms, 243 k-points): from 9 s (bands at 77 k-points) to 45 s (bands at 995 k-points) on 16 vCPUs (AMD EPYC), summing to 13 min.", "BoltzTraP2, band interpolation and Boltzmann transport, 4 runs (12 atoms, 8 bands): from 8 s (77 irreducible k-points) to 13 s (1,331 irreducible k-points) on 4 vCPUs (AMD EPYC), summing to 41 s.", "BoltzTraP2, band interpolation and Boltzmann transport, 2 runs (12 atoms, 8 bands): 54 s (4,232 irreducible k-points) and 10 min (12,926 irreducible k-points) on 32 vCPUs.", "Together these used 9.3 vCPU-hours."]}}